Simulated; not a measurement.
{"formula": "C19H14IN", "space_group": "P-1", "property": "orbital make-up of the electronic states", "method": {"name": "r²SCAN+rVV10, with Löwdin's projections of the states", "program": "our DFT code", "known_error": "In our tests on 61 crystals, our DFT code and VASP agreed within 0.05 eV on a centre and 1 point on a share nine times in ten, but another choice of orbitals often changes a share by 10 to 60% of itself, and typically moves a centre by 0.1 eV, or by 0.3 for an early metal's d and 0.7 for a metal's p."}, "notes": ["Our DFT code projects the states on free atoms' orbitals, made orthogonal by Löwdin's method, and our own script averages over energy, so counts and shares are approximate.", "A shell's centre is the mean energy of the middle 80% of its filled states, over all its element's atoms, and its marks are the means around their 10% and 90% points. Its count includes its share of the bonds, so a formally empty shell has one too.", "Energies are from the valence-band top, and states are counted down to −12 eV. A shell may have gaps between its marks, so its centre is a mean and needn't be a level. Weight in a distant band can pull a mark far out, and the centre too.", "The shares of the highest filled and the lowest empty state are means over any states that are degenerate with them. Those within 0.3 eV can differ, since a flatter band nearby can outweigh that state.", "The rest of the states lies in shells that aren't named, such as most elements' outer s, or in no orbital, as between the atoms.", "These states are calculated without spin–orbit coupling, which would split I 5p.", "The remaining notes are on the crystal's structure and ground state.", "In a crystal of molecules, the gap in r²SCAN+rVV10 was typically 35 to 45% narrower than by G₀W₀ in our tests."], "caution": "Some of these results are doubtful; see the notes after them.", "values": {"filled_shells": {"C 2p": {"electrons_per_atom": 2.8, "centre_eV": -5.34, "lower_mark_eV": -9.9, "upper_mark_eV": -1.5}, "H 1s": {"electrons_per_atom": 0.7, "centre_eV": -6.37, "lower_mark_eV": -10.4, "upper_mark_eV": -3.9}, "N 2p": {"electrons_per_atom": 3.1, "centre_eV": -6.85, "lower_mark_eV": -11.2, "upper_mark_eV": -1.9}, "I 5p": {"electrons_per_atom": 4.9, "centre_eV": -2.53, "lower_mark_eV": -5.3, "upper_mark_eV": -1.3}}, "shares_within_0.3_eV_of_the_valence_band_top_percent": {"C 2p": 91, "I 5p": 7, "the rest": 1}, "shares_within_0.3_eV_of_the_conduction_band_bottom_percent": {"C 2p": 86, "N 2p": 5, "I 5p": 2, "H 1s": 1, "the rest": 6}, "shares_of_the_highest_filled_state_percent": {"C 2p": 93, "I 5p": 5, "N 2p": 1, "the rest": 1}, "shares_of_the_lowest_empty_state_percent": {"C 2p": 84, "N 2p": 5, "I 5p": 3, "H 1s": 1, "the rest": 7}}, "structure": {"cell": {"a": 9.258, "b": 9.5, "c": 10.217, "alpha": 111.69, "beta": 115.79, "gamma": 93.29}, "sites": [["C", "2i", 0.0131, 0.227, 0.2901], ["C", "2i", 0.0525, 0.204, 0.8207], ["C", "2i", 0.049, 0.5415, 0.7427], ["C", "2i", 0.0406, 0.3452, 0.2489], ["C", "2i", 0.0818, 0.7507, 0.1597], ["C", "2i", 0.1038, 0.7798, 0.6594], ["C", "2i", 0.1137, 0.3094, 0.7807], ["C", "2i", 0.0999, 0.6188, 0.1858], ["C", "2i", 0.1721, 0.5485, 0.6961], ["C", "2i", 0.1945, 0.6694, 0.6532], ["C", "2i", 0.2419, 0.3182, 0.7406], ["C", "2i", 0.2669, 0.4337, 0.6975], ["C", "2i", 0.3319, 0.0815, 0.6187], ["C", "2i", 0.3433, 0.2041, 0.7539], ["C", "2i", 0.3363, 0.1054, 0.1847], ["C", "2i", 0.4344, 0.9806, 0.6373], ["C", "2i", 0.4416, 0.879, 0.0745], ["C", "2i", 0.4565, 0.2216, 0.9077], ["C", "2i", 0.4502, 1.0004, 0.2091], ["H", "2i", 0.0845, 0.1407, 0.2842], ["H", "2i", 0.1015, 0.1067, 0.8332], ["H", "2i", 0.1248, 0.8714, 0.6256], ["H", "2i", 0.1317, 0.3498, 0.2099], ["H", "2i", 0.159, 0.8061, 0.1287], ["H", "2i", 0.1854, 0.5485, 0.1773], ["H", "2i", 0.2431, 0.0648, 0.4981], ["H", "2i", 0.2863, 0.6763, 0.6155], ["H", "2i", 0.2066, 0.0368, 0.1026], ["H", "2i", 0.3476, 0.1871, 0.2989], ["H", "2i", 0.3532, 0.8632, 0.9544], ["H", "2i", 0.4246, 0.8867, 0.5304], ["H", "2i", 0.3639, 0.1741, 0.129], ["H", "2i", 0.4661, 0.3169, 1.0134], ["N", "2i", 0.0189, 0.4187, 0.7779], ["I", "2i", 0.4569, 0.4496, 0.6391]], "relaxed_in": "r²SCAN+rVV10", "starting_structure": "a measured one from the Crystallography Open Database"}, "ground_state": {"method": "r²SCAN+rVV10", "program": "our DFT code", "energy_above_hull_meV_per_atom": 210, "magnetic_order": "none"}, "notes_on_the_results": {"notes": ["What a shell has below the lowest energy that is counted, as in the 2s bands of N, O and F, is left out, so its count can be short. That limit may run through a band here, so the marks and centres of H 1s and N 2p may depend on it."]}, "run_times": {"this_property": ["Our DFT code, r²SCAN+rVV10 single point with density of states (70 atoms, 3×3×3 k-mesh, 7×7×7 k-mesh for the density of states): 7.7 min on 16 vCPUs (Intel Xeon)."]}}